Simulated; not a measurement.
{"formula": "Sr3Rh2Ga", "space_group": "Pnma", "property": "Bader charges", "method": {"name": "r²SCAN, with Bader's analysis of the density", "program": "our DFT code", "known_error": "In our tests on over 100 crystals, our DFT code's and VASP's mean charges of an element differed by 0.01 e in the median, and by about 0.3 e at most, in perchlorates, where our DFT code's match a calculation with all the electrons."}, "notes": ["Sites are numbered by element in the order of the structure's list, and are given only where an element's atoms differ by 0.05 e or more.", "A Bader charge is not an oxidation state: in a salt it's usually smaller, and in an alloy it also counts how the atoms share the space.", "Our own script averages the atoms' charges, and gives any maximum of the density on a bond between two like atoms of a non-metal or metalloid to those atoms.", "Electrons between the atoms, as in an electride, count as an atom's unless the density has a maximum there."], "values": {"mean_charges_e": {"Sr": 1.23, "Rh": -1.75, "Ga": -0.21}, "charges_of_unlike_sites_e": {"Sr1": 1.23, "Sr2": 1.21, "Sr3": 1.26, "Rh1": -1.89, "Rh2": -1.6}, "mean_basin_volumes_Å3": {"Sr": 22.3, "Rh": 38.5, "Ga": 22.2}}, "structure": {"cell": {"a": 12.129, "b": 4.328, "c": 12.663}, "sites": [["Sr", "4c", 0.0709, 0.25, 0.1145], ["Sr", "4c", 0.1833, 0.25, 0.8085], ["Sr", "4c", 0.3777, 0.25, 0.0534], ["Rh", "4c", 0.2973, 0.25, 0.4759], ["Rh", "4c", 0.4473, 0.25, 0.814], ["Ga", "4c", 0.1331, 0.25, 0.3629]], "relaxed_in": "r²SCAN", "starting_structure": "a calculated one from the Alexandria database"}, "ground_state": {"method": "r²SCAN", "program": "our DFT code", "energy_above_hull_meV_per_atom": 63, "magnetic_order": "none"}, "run_times": {"this_property": ["Our DFT code, r²SCAN single point with Bader charges (24 atoms, 144 k-points): 60 s on 16 vCPUs (Intel Xeon)."]}}